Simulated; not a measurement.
{"formula": "Mg8Ir2Au", "space_group": "C2/m", "property": "electric field gradients and quadrupole couplings", "method": {"name": "r²SCAN", "program": "dft", "known_error": "These runs use's own PAW data, which differ from the ground state's."}, "notes": ["The gradients are for atoms at rest. Vzz is the tensor's principal value of largest size. A coupling is the size of eQVzz/h, for the isotope's tabulated quadrupole moment Q (Stone, IAEA, INDC(NDS)-0833, 2021). A site's number counts its element's sites in the structure's order.", "Spin–orbit coupling is left out, which can move the gradients at and beside Ir and Au. In our tests it moved some heavy elements' by next to nothing, and Bi's in Bi₂Se₃ by over half."], "caution": "Some of these results are doubtful; see the notes after them.", "structure": {"cell": {"a": 14.649, "b": 4.468, "c": 6.611, "beta": 113.23}, "sites": [["Mg", "4i", 0.1253, 0, 0.4397], ["Mg", "4i", 0.17, 0, 0.913], ["Mg", "4i", 0.3271, 0, 0.769], ["Mg", "4i", 0.4755, 0, 0.2651], ["Ir", "4i", 0.3065, 0, 0.3372], ["Au", "2a", 0, 0, 0]], "relaxed_in": "r²SCAN", "starting_structure": "a calculated one from the Alexandria database"}, "values": {"sites": {"Mg1": {"Vzz_1e21_V_per_m2": 1.87, "asymmetry": 0.53, "isotope": "25Mg", "quadrupole_coupling_size_MHz": 9.01, "highest_NQR_line_MHz": 2.58}, "Mg2": {"Vzz_1e21_V_per_m2": -0.79, "asymmetry": 0.77, "isotope": "25Mg", "quadrupole_coupling_size_MHz": 3.8, "highest_NQR_line_MHz": 1.04}, "Mg3": {"Vzz_1e21_V_per_m2": 0.55, "asymmetry": 0.58, "isotope": "25Mg", "quadrupole_coupling_size_MHz": 2.67, "highest_NQR_line_MHz": 0.756}, "Mg4": {"Vzz_1e21_V_per_m2": -1.68, "asymmetry": 0.16, "isotope": "25Mg", "quadrupole_coupling_size_MHz": 8.09, "highest_NQR_line_MHz": 2.42}, "Ir": {"Vzz_1e21_V_per_m2": -9.03, "asymmetry": 0.52, "isotope": "191Ir", "quadrupole_coupling_size_MHz": 178, "highest_NQR_line_MHz": 93.1}, "Au": {"Vzz_1e21_V_per_m2": 15.9, "asymmetry": 0.99, "isotope": "197Au", "quadrupole_coupling_size_MHz": 211, "highest_NQR_line_MHz": 121}}}, "ground_state": {"method": "r²SCAN", "program": "dft", "energy_above_hull_meV_per_atom": 34, "magnetic_order": "none"}, "notes_on_the_results": {"notes": ["By Löwdin's projections in the DFT code, Au's d orbitals hold 9.82 electrons, and dxy + dx²−y² − (dxz + dyz)/2 − dz² is −0.01, with z along the axis of Vzz. These counts move charge from anions to cations, so they compare only between sites with like neighbours, and to about 0.03 electron. A positive imbalance makes Vzz more positive, but uneven p orbitals, which aren't counted, often outweigh it.", "The gradient at Au is less sure than the known error says. Those of linear gold(I) were 11 to 38% too small, and those of square-planar gold(III) up to 1.9 mm/s off, most of all where the measured one is near zero.", "The gradient at Ir is less sure than the known error says.", "At Mg1, Mg2, Mg3, Mg4 and Ir, a coarser mesh of k-points may change the gradient by up to a quarter, or by 0.04 × 10²¹ V/m² where it is small.", "Where the asymmetry is near 1, Vzz's sign and axis say little."]}, "run_times": {"this_property": ["r²SCAN single point with electric field gradients (11 atoms, 1,024 k-points): 3.0 min on 4 vCPUs (Intel Xeon).", "r²SCAN single point with electric field gradients on a coarser k-mesh as a check (11 atoms, 480 k-points): 64 s on 4 vCPUs (Intel Xeon).", "r²SCAN single point (11 atoms, 480 k-points): 20 s on 16 vCPUs (AMD EPYC).", "Together these used 22 vCPU-minutes."]}}